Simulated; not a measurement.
{"film": "Ir", "face": "Ir(100)", "precursor": "Ir(C2H4)2(acac)", "co_reactants": ["H2"], "abbreviations": {"Hacac": "acetylacetone (enol), C5H8O2", "acac": "acetylacetonate, C5H7O2"}, "about": "A calculated cycle of thermal atomic layer deposition (ALD), in growth on one face of the film itself, so it says nothing of nucleation on another material. Its values are calculated, and use a measurement only where they say so. The precursor and the process may never have been tried, and volatility wasn't calculated. * marks an adsorbed species, (g) a gas and (s) a solid. Formulas show which atoms are joined, and no multiple bonds.", "caveat": "In rev-vdW-DF2's tests of this slab with Cl, CO and an adatom, a finer k-mesh than the energies' moved an energy of adsorption by up to 0.009 eV (0.5%), a wider cell (where the site was the same) by 0.02 eV (0.9%), and more held layers by 0.06 eV (3.3%), where the percentages are of those energies' mean size. This face is as it was cut. A real clean Ir(100) takes on a denser, nearly hexagonal top layer, which many adsorbates undo, and which wasn't calculated.", "series": ["Thermal ALD on Ir(100) with H2, in which the metal's precursor changes", "Thermal ALD on Ir(100) from Ir(C2H4)2(acac), in which the co-reactant changes", "Thermal ALD from Ir(C2H4)2(acac) and H2, in which the film or its face changes"], "conditions": "Ir(C2H4)2(acac) at 10 Pa for 2 s, then H2 at 100 Pa for 10 s, each followed by 5 s in vacuum.", "method": {"slab": "The slab was cut from the crystal at rev-vdW-DF2's lattice (a = 3.859 Å), and is 7.7 Å thick, with its lowest 60% of atoms held. In rev-vdW-DF2 its surface energy is 22% above that of the lowest face that was tried, (111).", "dft": "Plane-wave PAW DFT in our DFT code. Each adsorbed fragment and each step was calculated alone on a slab about 11 to 14 Å wide. Learned potentials proposed poses and paths, and rev-vdW-DF2 gave the structures and the adsorbates' harmonic vibrations. r²SCAN+rVV10, optB88-vdW and RPBE are single points on those. optB88-vdW is close kin to rev-vdW-DF2, so their agreement shows little. RPBE has no dispersion, and can leave a molecule unbound on those structures, which acts as a false barrier to its landing, so its kinetics means little for bulky precursors.", "network": "The steps were listed by rule: the loss of each ligand, the scissions of small fragments, chosen transfers of H and of ligands, and the ways to volatile products. A step outside that list may be faster. A metal complex or silane that any of our cycles doses is taken only in the pose in which it lands, even where a step makes it on the face. Some have a form that is lower by 0.2 to about 2 eV, so such a step can be far too slow. A larger ligand breaks down only by the one or two routes that a rough search with the learned potential PET-MAD found easiest, and takes H in one order. That choice matters: for one Ru precursor, adding other cycles' carbon fragments cut the growth 7 to 600 times, and the precursor's own deposition thousands of times.", "rates": "Harmonic transition-state theory, on the adsorbates' own modes less a saddle's lowest, with those under 50 cm⁻¹ raised to that, and ideal gases with their full entropy. There's no tunnelling, and equivalent paths count once. Diffusion and a molecule's landing in its adsorbed state are assumed to have no barrier. An atom joins or leaves a solid, with no barrier, as a bare adatom. On a flat face a lone one usually lies well above the solid, so the last ligand may leave more easily at a real step or island. A metal atom can also do so with one of the face's O, as at a kink, and in a further run with one halogen. Either can give etching, which may or may not be real. Where DFT's layers of a compound film's own elements, or of Al or Zn, gather into islands, atoms also pass straight between those and the solids, which can speed etching as well as growth, though a step's values are a lone adatom's. Other atoms first have to leave theirs.", "simulation": "Our own mean-field rate equations, with 15 sites a nm² and nothing fitted to measurements, ran from the clean face for up to 100 cycles. Residues can go on building up for thousands, so even a growth that isn't marked as still changing may later fall, or stop. By-products never return, one with a metal, Si or B but no C or H leaves no faster than its vapour pressure in that functional allows (where it isn't also a reactant, and the calculated solids and 100 Pa of O2 can make it up; RPBE's is often many powers of ten above the others', and can give false etching), and the face keeps its structure. In a cycle, residues stay on top and block the face, and a solid that their chemical potentials favour is only noted. The precursor was also run by itself, on the steps that all its cycles on this face share, and once more with its metal's carbides, nitrides, oxides and phosphides free to grow and one atomic layer of the film within reach. Any carbon of its own can also become graphite, with no barrier, in a third such run, and in no other. In those three its own O, and its N except on a nitride, are crowded as its other fragments are. No other solid has a surface of its own, so the model can miss the growth of an oxide that ends a real window. The cycles ended sooner only where they repeated exactly, or were very slow to integrate. Any others are marked as still changing if their deposit varied by over 5% plus 0.005 atoms a nm² in the last 30, unless they swing. A swing's mean can depend on the time steps. Bare foreign adatoms that are under 1e-20 a site name no solid, unless the face also holds islands of them, or bare carbon chains.", "crowding": "A fragment's binding weakens as in DFT's layers of it, or of one with the same two or more atoms other than H, and steeply beyond the densest, which a small cell can make too sharp for a large ligand. Any other, and NH3, is raised by the layer's spreading pressure times its van der Waals footprint, and if it's volatile by at most its binding. Any attraction in DFT's layers is left out, unless single atoms gather into islands. A gas with a calculated vapour pressure counts as volatile above 1e-4 Pa, a sharp switch that can itself start or stop the growth. Only this cycle's own layers lend their curves, so another cycle on this face may crowd the same fragment differently. A molecule that may lie on top of the layer takes almost no room, so one that evaporates slowly can pile up past a layer. A metal complex's saddle is raised as its reactants are, and any other by the mean of its two sides. There are no hydrogen bonds between unlike species, so NH3 and H2O are hindered too much. In 5678 of our rev-vdW-DF2 calculations of a fragment or a saddle in a layer of another, made after this rule was chosen, the mean rise was 0.52 eV, and 0.80 eV by this rule, whose mean error was 0.50 eV (77% of the rises' mean size). 40% of those layers were of O, CO, Cl or F, and 75% on pure metals. A full layer can jam, since a step's products need their whole size in it, which can give a false lack of growth. Growth can be very sensitive to those sizes: making one residue 7% smaller cut one cycle's a hundredfold, and giving fragments that differ only in H their own sizes, in place of one, moved some onsets by over 200 K, in several functionals alike. The model also assumes that H crowds only H, that bare metal atoms crowd only each other, that a co-reactant's own O, N, halogen, Si, B, Al or Zn species crowd only each other (but for O beside a halide or oxide precursor), and that all the rest crowd each other. In DFT's layers those groups do crowd each other. The assumption stands in for a real layer's defects and for reactions on top of it, so the groups' amounts can add up to more than a real face holds. One further run has a single group. Where a layer was calculated in two cells, and its lone fragment binds more strongly in the wider one than in the narrower, that gain is left out, as is any smaller repulsion."}, "checks_against_measurements": ["This model missed our pass mark against published processes (70% of each outcome right, and temperatures within 50 K, better than guessing their median and 75% in order). So did an earlier version, whose cases guided its changes. It ran at its own doses, on flat faces, and is fitted to no case, but wasn't built blind to any. Growth counted, self-limited or not, at any temperature that the paper tried, unless one foreign solid stayed favoured. The figures are rev-vdW-DF2's. Its new cases are too few for a pass. Of 6 processes that grew the metal, it grew it in 3, but all of those are just old cases with one more dose. In 6 that grew an oxide or a nitride, it grew no metal, but nothing else either. For 7 precursors, its temperatures of decomposition were a mean 219 K from the published ones (42% of the absolute temperature; +162 K with its sign), or 120 K (23%; +40 K) if their carbon can become graphite, against 85 K for guessing their median. Many of the published ones are only upper bounds, and one is disputed. On the old cases, which are no test of the changes, it grew the metal in 19 of the 24 that did (RPBE in 4, and rev-vdW-DF2 in 2 if every adsorbate crowds every other), and wrongly in 3 of the 11 that didn't. It was off by 78 K (16%; +58 K) in 18 lowest reported temperatures of growth, against 47 K for guessing, and by 267 K (50%; +255 K) in 8 of decomposition, or 126 K (24%; +37 K) with graphite, against 86 K. Temperatures outside 50 to 650 °C count as those ends, and without graphite 9 of the 15 precursors didn't decompose below 650 °C. Most of the processes that grew the metal burn the ligands of Ru, Rh or Ir, and none confirms the model's growth from a chloride, or of a silicide or an aluminide.", "The model also missed our pass mark on published processes for Co, Cu, Ni, Pt, W and four nitrides, with no silicide or aluminide among them. They were listed beforehand, but the model was then changed after runs on closely related cycles, and a few weren't calculated. In rev-vdW-DF2 it grew the metal in 13 of 15 that did (7 if every adsorbate crowds every other, and 4 in RPBE), though two of those were only a Cu precursor's own decomposition. The count stayed at 13 until more of nitrogen's steps were added, which made it 14, but that came after these results had been seen, so the gain is no test. It grew the metal in just 2 of 12 more that had been set aside as poorer tests. It grew a conducting nitride in 2 of 10 that did, and only from 450 °C. Of 28 that gave an oxide, another nitride or nothing, it wrongly grew the conductor in 11 (4 with that crowding), and nothing in 14. With O₂ or O₃ as the only co-reactant, all 12 processes of Co, Cu, Ni and W really gave oxides, but it gave the metal in 7. It was off by a mean 122 K (23% of the absolute temperature; +89 K with its sign) in 11 lowest reported temperatures of growth, most of all on the nitrides, against 79 K for guessing their median. In 11 temperatures of decomposition, many only bounds and none on Cu or Ni, it was off by 264 K (51%; +264 K), or 135 K (26%; +84 K) with graphite, against 66 K. Those figures count as 650 °C the 2 that didn't grow below that, and the 7 that didn't decompose (1 with graphite).", "Against the tabulated enthalpies of 26 whole reactions of 12 precursors (halides, carbonyls and RuO₄), for each molecule of precursor, the mean absolute error was 1.57 eV (47% of the mean size) in rev-vdW-DF2, 1.59 (47%) in r²SCAN+rVV10, 1.94 (57%) in optB88-vdW and 1.76 (52%) in RPBE. Every one was too far uphill in every method, so the methods' spread doesn't show this error. VASP repeated three of them in all but RPBE, and was a further 0.05 to 0.36 eV uphill (2% to 13% of the error). In rev-vdW-DF2, 93 differences between them of over 0.3 eV (5.1 on average) were 15% off, and 95% had the right sign. So rev-vdW-DF2 missed our pass mark (0.5 eV and 15%). For 3 that burn two precursors' ligands, the mean absolute error was 5.53 eV (8.9% of the mean size) in rev-vdW-DF2, 4.46 (7.1%) in r²SCAN+rVV10, 5.67 (9.1%) in optB88-vdW and 4.88 (7.8%) in RPBE. So rev-vdW-DF2 missed our pass mark (the same).", "Against 15 barriers of small molecules on Ru, Rh, Ir and NiAl, derived from measurements (three are those of functionals that match molecular beams, one of them RPBE), the mean absolute error was 0.41 eV (46% of the mean size) in rev-vdW-DF2, 0.50 (55%) in r²SCAN+rVV10, 0.35 (39%) in optB88-vdW and 0.16 (18%) in RPBE. On average rev-vdW-DF2 put the 7 from the gas 0.56 eV (77%) too low, the 5 splittings on the surface 0.29 eV (31%) too low and the 3 recombinations 0.28 eV (22%) too high. In rev-vdW-DF2, 29 differences between them of over 0.2 eV (0.87 on average) were 58% off, and 86% had the right sign. So rev-vdW-DF2 missed our pass mark (0.2 eV and 25%, with differences under 50% off and 85% right in sign). RPBE met it. Trends between faces are barely tested. No measured case had a halogen, a precursor or a large ligand, or was on Mo or a silicide.", "Against 9 binding energies of H, O and small molecules on Ru, Rh and Ir, derived from measurements, the mean absolute error was 0.33 eV (29% of the mean size) in rev-vdW-DF2, 0.49 (43%) in r²SCAN+rVV10, 0.33 (29%) in optB88-vdW and 0.29 (25%) in RPBE. In rev-vdW-DF2, all of them were too strong. RPBE's error is mostly that of NH₃ and two alkanes, which it binds too weakly or not at all. In rev-vdW-DF2, 7 differences between them of over 0.2 eV (0.61 on average) were 25% off, and 100% had the right sign. So rev-vdW-DF2 missed our pass mark (0.2 eV and 25%, with differences under 50% off and 85% right in sign). Trends between faces are barely tested. No measured case had a halogen, a precursor or a large ligand, or was on Mo or a compound."], "this_network": {"fragments": 70, "steps": {"with a saddle": 96, "with no saddle on their lowest proposed path": 3, "with an estimated top": 1, "dropped, since a fragment of theirs falls apart by itself": 1, "left out for want of a value": 1}, "layers": 12, "left_out": ["C2H5* → CH3* + CH2*"]}, "how_steps_are_given": "Each functional's list is the reaction energy and the barrier (electronic, in eV), and log10 of the rate constant per second at 200, 300 and 400 °C. All are for the bare face, and count from reactants that lie apart, so crowding changes them. A rate is the constant times each reactant's coverage, and a landing's is for one site at its dose's pressure. The bonds and the prefactor are rev-vdW-DF2's, and the prefactor goes with the electronic barrier at 300 °C. The lists of fastest steps rank only scissions, chosen transfers and desorption, and not additions or most other reverse steps, which may be faster.", "cycle": {"simulation": "rev-vdW-DF2's at 300 °C", "outcome": "self-limited growth", "its last cycle's balance for each Ir atom, to two figures, without traces but with side reactions, which an endless supply of gas can make huge": "Ir(C2H4)2(acac)(g) + 6.5 H2(g) → Ir(s) + 0.31 C2H4(g) + 0.26 CO2(g) + 1.5 CO(g) + 6.7 CH4(g)", "route": "One closed route along that cycle's net flows, for one unit of Ir. Others run beside it, so its net reaction needn't be the balance.", "net": {"reaction": "Ir(C2H4)2(acac)(g) + 13/2 H2(g) → Ir(s) + 2 CO(g) + 7 CH4(g)", "electronic energy, and free energy at 200, 300 and 400 °C with each gas at 1 bar, in eV": {"rev-vdW-DF2": [-5.01, -5.9, -6.22, -6.51], "r²SCAN+rVV10": [-5.49, -6.37, -6.69, -6.99], "optB88-vdW": [-4.98, -5.87, -6.19, -6.48], "RPBE": [-6.24, -7.12, -7.44, -7.74]}, "agreement": "The functionals agree on the sign at 300 °C, where they differ by up to 1.25 eV, or 19% of its mean size.", "by_other_methods": {"about": "Enthalpy at 298 K, partly from measurement. The gases and the solid's free atoms are in each method, in Gaussians, with rev-vdW-DF2's vibrations. The atoms condense by their elements' measured enthalpies of sublimation (CRC Handbook, 2000), and a compound forms from its elements in rev-vdW-DF2. It has no spin–orbit coupling, whose lowering of a heavy atom would put deposition further downhill. No rate or simulation uses it. Against the tabulated enthalpies of 12 reductions of gaseous halides and oxides by H₂, the mean absolute error was 0.46 eV (20% of the mean size) in ωB97M-V, 0.55 (23%) in ωB97M(2) and 0.35 (15%) in CCSD(T). So ωB97M-V missed our pass mark (0.5 eV and 15%). On the 26 reactions by which the slabs' methods were checked, the mean absolute error was 0.72 eV (21% of the mean size) in ωB97M-V, 0.85 (25%) in ωB97M(2) and 0.32 (9.4%) in CCSD(T). On the 3 that burn ligands, the mean absolute error was 1.68 eV (2.7% of the mean size) in ωB97M-V, 1.68 (2.7%) in ωB97M(2) and 0.32 (2.1%) in CCSD(T) (on the 1 that gave a value). No scored case had Rh or Ir.", "enthalpy_at_25_°C_eV": {"CCSD(T)": -5.2, "ωB97M-V": -5.47, "ωB97M(2)": -4.87}}}, "doses": [{"dose": "Ir(C2H4)2(acac)", "sum": "Ir(C2H4)2(acac)(g) → Ir(s) + 2 CO(g) + 13/2 H2(g) + 2 CHC* + 3 C*", "steps": [{"step": "Ir(C2H4)2(acac)(g) → Ir(C2H4)2(acac)*", "rev-vdW-DF2": [-3.59, 0.0, 3.6, 3.6, 3.6], "r²SCAN+rVV10": [-4.29, 0.0, 3.6, 3.6, 3.6], "optB88-vdW": [-3.46, 0.0, 3.6, 3.6, 3.6], "RPBE": [-0.67, 0.0, 3.6, 2.8, 1.9]}, {"step": "Ir(C2H4)2(acac)* → Ir(CH2CH)(C2H4)(acac)* + H*, with no saddle by assumption", "note": "Many starts of Ir(C2H4)2(acac)* fell apart as they relaxed on the learned potential PET-MAD, so the simulation lets it split and rejoin with no saddle, beside any path that has one. DFT didn't test that.", "reaction_energy_eV": {"rev-vdW-DF2": -1.26, "r²SCAN+rVV10": -1.39, "optB88-vdW": -1.16, "RPBE": -1.19}}, {"step": "Ir(CH2CH)(C2H4)(acac)* → Ir(CH2CH)(acac)* + C2H4*", "note": "Its top is the highest of several saddles.", "rev-vdW-DF2": [-0.13, 6.9, 7.9, 8.7], "r²SCAN+rVV10": [-0.19, 0.64, 6.2, 7.4, 8.2], "optB88-vdW": [-0.1, 0.53, 7.3, 8.3, 9.0], "RPBE": [-0.11, 0.64, 6.1, 7.3, 8.1], "bonds_at_the_saddle": "Ir–C 2.13 Å", "log10_prefactor": 13.0}, {"step": "Ir(CH2CH)(acac)* → Ir(acac)* + CH2CH*", "rev-vdW-DF2": [-0.27, 0.72, 7.0, 8.3, 9.2], "r²SCAN+rVV10": [-0.29, 0.78, 6.4, 7.8, 8.8], "optB88-vdW": [-0.19, 0.69, 7.3, 8.6, 9.4], "RPBE": [-0.1, 0.55, 8.9, 9.8, 10.5], "bonds_at_the_saddle": "Ir–C 2.45 Å", "log10_prefactor": 14.7}, {"step": "Ir(acac)* → Ir(CH3C(O)CHC(CH2)O)* + H*", "rev-vdW-DF2": [-0.5, 0.59, 7.9, 8.8, 9.4], "r²SCAN+rVV10": [-0.65, 8.1, 9.0, 9.5], "optB88-vdW": [-0.48, 0.68, 7.0, 8.0, 8.7], "RPBE": [-0.4, 0.7, 6.7, 7.8, 8.6], "bonds_at_the_saddle": "C–H 1.44 Å", "log10_prefactor": 14.0}, {"step": "Ir(CH3C(O)CHC(CH2)O)* → Ir* + CH3C(O)CHC(CH2)O*", "rev-vdW-DF2": [0.03, 0.71, 5.3, 6.6, 7.5], "r²SCAN+rVV10": [0.0, 0.73, 5.0, 6.3, 7.3], "optB88-vdW": [0.08, 0.69, 5.4, 6.7, 7.6], "RPBE": [0.24, 0.73, 5.0, 6.3, 7.3], "bonds_at_the_saddle": "Ir–O 3.24 Å", "log10_prefactor": 12.8}, {"step": "CH3C(O)CHC(CH2)O* → CH2C(O)CHC(CH2)O* + H*", "rev-vdW-DF2": [-0.48, 0.58, 8.0, 8.9, 9.6], "r²SCAN+rVV10": [-0.62, 0.52, 8.6, 9.4, 10.0], "optB88-vdW": [-0.43, 0.65, 7.3, 8.4, 9.1], "RPBE": [-0.36, 0.66, 7.2, 8.2, 9.0], "bonds_at_the_saddle": "C–H 1.30 Å", "log10_prefactor": 14.1}, {"step": "CH2C(O)CHC(CH2)O* → CH2C(O)CHC(CH)O* + H*", "rev-vdW-DF2": [-0.07, 0.61, 7.9, 8.8, 9.5], "r²SCAN+rVV10": [-0.11, 0.63, 7.7, 8.7, 9.4], "optB88-vdW": [0.02, 0.7, 6.9, 8.0, 8.8], "RPBE": [-0.08, 0.6, 8.0, 8.9, 9.5], "bonds_at_the_saddle": "C–H 1.48 Å", "log10_prefactor": 14.2}, {"step": "CH2C(O)CHC(CH)O* → CHC(O)CHC(CH)O* + H*", "rev-vdW-DF2": [-0.12, 0.56, 8.4, 9.2, 9.8], "r²SCAN+rVV10": [-0.15, 0.59, 8.1, 9.0, 9.6], "optB88-vdW": [-0.04, 0.66, 7.4, 8.4, 9.1], "RPBE": [-0.14, 0.55, 8.6, 9.4, 9.9], "bonds_at_the_saddle": "C–H 1.48 Å", "log10_prefactor": 14.2}, {"step": "CHC(O)CHC(CH)O* → CHC(O)CC(CH)O* + H*", "note": "Its lowest proposed path had no saddle. Any further barrier is the height of a pose on that path over the lowest one.", "rev-vdW-DF2": [-0.39, 9.4, 10.3, 10.9], "r²SCAN+rVV10": [-0.35, 0.65, 8.4, 9.5, 10.3], "optB88-vdW": [-0.41, 0.55, 9.5, 10.4, 11.0], "RPBE": [-0.75, 0.19, 13.0, 13.1, 13.1], "log10_prefactor": 15.2}, {"step": "CHC(O)CC(CH)O* → CHC(O)CCO* + CH*", "rev-vdW-DF2": [-0.16, 0.84, 5.0, 6.5, 7.6], "r²SCAN+rVV10": [-0.24, 0.83, 5.1, 6.6, 7.6], "optB88-vdW": [-0.07, 0.82, 5.2, 6.7, 7.7], "RPBE": [-0.16, 0.84, 4.9, 6.5, 7.5], "bonds_at_the_saddle": "C–C 2.19 Å", "log10_prefactor": 13.9}, {"step": "CHC(O)CCO* → CHC(C)O* + CO*", "rev-vdW-DF2": [-0.79, 0.41, 9.1, 9.9, 10.4], "r²SCAN+rVV10": [-0.94, 0.37, 9.5, 10.2, 10.7], "optB88-vdW": [-0.84, 0.41, 9.2, 9.9, 10.4], "RPBE": [-0.95, 0.41, 9.1, 9.8, 10.4], "bonds_at_the_saddle": "C–C 1.88 Å", "log10_prefactor": 13.5}, {"step": "CHC(C)O* → CCO* + CH*", "rev-vdW-DF2": [-1.02, 0.78, 5.9, 7.3, 8.3], "r²SCAN+rVV10": [-1.13, 0.82, 5.5, 7.0, 8.0], "optB88-vdW": [-0.9, 0.75, 6.2, 7.6, 8.5], "RPBE": [-0.99, 0.79, 5.8, 7.2, 8.2], "bonds_at_the_saddle": "C–C 2.17 Å", "log10_prefactor": 14.2}, {"step": "C2H4* → CH2CH* + H*", "rev-vdW-DF2": [-0.41, 0.29, 11.2, 11.4, 11.5], "r²SCAN+rVV10": [0.18, 12.3, 12.3, 12.3], "optB88-vdW": [-0.24, 0.45, 9.4, 10.0, 10.3], "RPBE": [-0.2, 0.47, 9.2, 9.8, 10.2], "bonds_at_the_saddle": "C–H 1.47 Å", "log10_prefactor": 13.9}, {"step": "CH2CH* → C2H2* + H*", "times": "2", "rev-vdW-DF2": [-0.76, 0.27, 10.6, 11.0, 11.4], "r²SCAN+rVV10": [-0.83, 0.22, 11.0, 11.4, 11.7], "optB88-vdW": [-0.77, 0.27, 10.5, 11.0, 11.3], "RPBE": [-0.74, 0.26, 10.6, 11.1, 11.4], "bonds_at_the_saddle": "C–H 1.44 Å", "log10_prefactor": 13.4}, {"step": "CCO* → CO* + C*", "rev-vdW-DF2": [-0.96, 0.61, 6.7, 7.8, 8.5], "r²SCAN+rVV10": [-1.12, 0.61, 6.7, 7.8, 8.5], "optB88-vdW": [-0.95, 0.65, 6.3, 7.4, 8.2], "RPBE": [-1.0, 0.6, 6.8, 7.8, 8.5], "bonds_at_the_saddle": "C–C 1.79 Å", "log10_prefactor": 13.1}, {"step": "C2H2* → CHC* + H*", "times": "2", "rev-vdW-DF2": [0.21, 0.94, 4.5, 6.1, 7.2], "r²SCAN+rVV10": [0.11, 0.92, 4.7, 6.2, 7.3], "optB88-vdW": [0.27, 1.0, 3.9, 5.6, 6.8], "RPBE": [0.26, 0.98, 4.1, 5.7, 6.9], "bonds_at_the_saddle": "C–H 1.47 Å", "log10_prefactor": 14.3}, {"step": "CO* → CO(g)", "times": "2", "rev-vdW-DF2": [2.24, 2.24, -7.5, -3.5, -0.7], "r²SCAN+rVV10": [2.48, 2.48, -10.0, -5.6, -2.5], "optB88-vdW": [2.2, 2.2, -7.1, -3.2, -0.4], "RPBE": [1.87, 1.87, -3.6, -0.3, 2.0], "log10_prefactor": 16.2}, {"step": "CH* → C* + H*", "times": "2", "rev-vdW-DF2": [0.09, 1.03, 3.5, 5.2, 6.5], "r²SCAN+rVV10": [0.01, 1.06, 3.3, 5.0, 6.3], "optB88-vdW": [0.13, 1.09, 2.9, 4.8, 6.1], "RPBE": [0.14, 1.08, 3.0, 4.8, 6.1], "bonds_at_the_saddle": "C–H 1.46 Å", "log10_prefactor": 14.3}, {"step": "2 H* → H2*, with no saddle by assumption", "times": "13/2", "note": "Many starts of H2* fell apart as they relaxed on the learned potential PET-MAD, so the simulation lets it split and rejoin with no saddle, beside any path that has one. DFT didn't test that.", "reaction_energy_eV": {"rev-vdW-DF2": 1.24, "r²SCAN+rVV10": 1.51, "optB88-vdW": 1.13, "RPBE": 1.04}}, {"step": "H2* → H2(g)", "times": "13/2", "rev-vdW-DF2": [0.05, 0.05, 11.7, 11.6, 11.6], "r²SCAN+rVV10": [0.07, 0.07, 11.5, 11.5, 11.4], "optB88-vdW": [0.06, 0.06, 11.5, 11.5, 11.5], "RPBE": [-0.03, 0.0, 12.6, 12.3, 12.2], "log10_prefactor": 12.1}, {"step": "Ir* → Ir(s)", "reaction_energy_eV": {"rev-vdW-DF2": -0.85, "r²SCAN+rVV10": -0.91, "optB88-vdW": -0.74, "RPBE": -0.7}}]}, {"dose": "H2", "sum": "13 H2(g) + 2 CHC* + 3 C* → 7 CH4(g)", "steps": [{"step": "H2(g) → H2*", "times": "13", "rev-vdW-DF2": [-0.05, 0.0, 5.8, 5.7, 5.7], "r²SCAN+rVV10": [-0.07, 0.0, 5.8, 5.7, 5.7], "optB88-vdW": [-0.06, 0.0, 5.8, 5.7, 5.7], "RPBE": [0.03, 0.03, 5.8, 5.7, 5.7]}, {"step": "H2* → 2 H*, with no saddle by assumption", "times": "13", "note": "Many starts of H2* fell apart as they relaxed on the learned potential PET-MAD, so the simulation lets it split and rejoin with no saddle, beside any path that has one. DFT didn't test that.", "reaction_energy_eV": {"rev-vdW-DF2": -1.24, "r²SCAN+rVV10": -1.51, "optB88-vdW": -1.13, "RPBE": -1.04}}, {"step": "CHC* + H* → C2H2*", "times": "2", "rev-vdW-DF2": [-0.21, 0.73, 5.1, 6.5, 7.4], "r²SCAN+rVV10": [-0.11, 0.81, 4.2, 5.8, 6.8], "optB88-vdW": [-0.27, 0.73, 5.1, 6.5, 7.4], "RPBE": [-0.26, 0.72, 5.2, 6.6, 7.5], "bonds_at_the_saddle": "C–H 1.47 Å", "log10_prefactor": 12.9}, {"step": "C2H2* → 2 CH*", "times": "2", "rev-vdW-DF2": [-0.46, 1.28, 0.3, 2.6, 4.2], "r²SCAN+rVV10": [-0.61, 1.28, 0.4, 2.7, 4.3], "optB88-vdW": [-0.34, 1.27, 0.4, 2.7, 4.3], "RPBE": [-0.44, 1.28, 0.3, 2.6, 4.2], "bonds_at_the_saddle": "C–C 2.02 Å", "log10_prefactor": 13.9}, {"step": "C* + H* → CH*", "times": "3", "rev-vdW-DF2": [-0.09, 0.95, 3.2, 4.9, 6.2], "r²SCAN+rVV10": [-0.01, 1.04, 2.1, 4.1, 5.5], "optB88-vdW": [-0.13, 0.96, 3.1, 4.9, 6.1], "RPBE": [-0.14, 0.94, 3.3, 5.0, 6.2], "bonds_at_the_saddle": "C–H 1.46 Å", "log10_prefactor": 13.3}, {"step": "CH* + H* → CH2*", "times": "7", "rev-vdW-DF2": [0.81, 1.09, 1.9, 3.9, 5.3], "r²SCAN+rVV10": [0.95, 1.15, 1.2, 3.3, 4.8], "optB88-vdW": [0.68, 1.08, 1.9, 3.9, 5.3], "RPBE": [0.71, 1.07, 2.0, 4.0, 5.4], "bonds_at_the_saddle": "C–H 1.45 Å", "log10_prefactor": 13.4}, {"step": "CH2* + H* → CH3*", "times": "7", "rev-vdW-DF2": [0.41, 0.53, 7.2, 8.3, 9.0], "r²SCAN+rVV10": [0.46, 0.58, 6.7, 7.9, 8.7], "optB88-vdW": [0.39, 0.54, 7.2, 8.2, 9.0], "RPBE": [0.36, 0.51, 7.5, 8.5, 9.2], "bonds_at_the_saddle": "C–H 1.55 Å", "log10_prefactor": 12.9}, {"step": "CH3* + H* → CH4*", "times": "7", "rev-vdW-DF2": [0.41, 0.77, 5.6, 7.1, 8.2], "r²SCAN+rVV10": [0.62, 0.89, 4.2, 6.0, 7.3], "optB88-vdW": [0.26, 0.72, 6.0, 7.5, 8.5], "RPBE": [-0.02, 0.63, 7.0, 8.3, 9.3], "bonds_at_the_saddle": "C–H 1.43 Å", "log10_prefactor": 13.8}, {"step": "CH4* → CH4(g)", "times": "7", "rev-vdW-DF2": [0.14, 0.14, 11.2, 11.3, 11.3], "r²SCAN+rVV10": [0.2, 0.2, 10.6, 10.8, 10.9], "optB88-vdW": [0.18, 0.18, 10.8, 11.0, 11.1], "RPBE": [-0.11, 0.0, 13.0, 13.1, 13.1], "log10_prefactor": 12.6}]}]}, "competing_reactions": {"fastest_steps_of_each_reactant_and_ligand": {"Ir(C2H4)2(acac)*": [{"step": "Ir(C2H4)2(acac)* → Ir(CH2CH)(C2H4)(acac)* + H*, with no saddle by assumption", "values": "as above"}, {"step": "Ir(C2H4)2(acac)* → Ir(C2H4)(acac)* + C2H4*", "rev-vdW-DF2": [-1.24, 0.16, 11.7, 12.0, 12.2], "r²SCAN+rVV10": [-1.31, 0.19, 11.3, 11.7, 12.0], "optB88-vdW": [-1.21, 0.15, 11.8, 12.1, 12.3], "RPBE": [-1.39, 0.16, 11.7, 12.0, 12.2], "bonds_at_the_saddle": "Ir–C 2.31 Å", "log10_prefactor": 13.4}, {"step": "Ir(C2H4)2(acac)* → Ir(C2H4)2* + acac*", "note": "Its top is the highest of several saddles.", "rev-vdW-DF2": [-1.17, 0.28, 10.8, 11.3, 11.6], "r²SCAN+rVV10": [-1.24, 0.29, 10.7, 11.2, 11.5], "optB88-vdW": [-1.1, 0.28, 10.9, 11.3, 11.7], "RPBE": [-1.34, 0.21, 11.5, 11.9, 12.1], "bonds_at_the_saddle": "Ir–O 2.42 Å", "log10_prefactor": 13.7}, {"step": "Ir(C2H4)2(acac)* → Ir(C2H4)2(acac)(g)", "rev-vdW-DF2": [3.59, 3.59, -18.5, -11.7, -7.1], "r²SCAN+rVV10": [4.29, 4.29, -25.9, -17.9, -12.3], "optB88-vdW": [3.46, 3.46, -17.1, -10.6, -6.1], "RPBE": [0.67, 0.67, 12.6, 13.1, 13.1], "log10_prefactor": 19.8}], "H2*": [{"step": "H2* → 2 H*, with no saddle by assumption", "values": "as above"}, {"step": "H2* → H2(g)", "values": "as above"}], "C2H4*": [{"step": "C2H4* → CH2CH* + H*", "values": "as above"}, {"step": "C2H4* → 2 CH2*", "rev-vdW-DF2": [-0.02, 1.13, 1.7, 3.7, 5.1], "r²SCAN+rVV10": [-0.1, 1.11, 2.0, 3.9, 5.3], "optB88-vdW": [0.02, 1.21, 1.0, 3.1, 4.6], "RPBE": [0.04, 1.25, 0.5, 2.7, 4.2], "bonds_at_the_saddle": "C–C 1.98 Å", "log10_prefactor": 13.7}, {"step": "C2H4* → C2H4(g)", "rev-vdW-DF2": [1.68, 1.68, -0.7, 2.3, 4.4], "r²SCAN+rVV10": [1.92, 1.92, -3.2, 0.2, 2.6], "optB88-vdW": [1.63, 1.63, -0.1, 2.8, 4.8], "RPBE": [0.92, 0.92, 7.4, 9.0, 10.1], "log10_prefactor": 17.1}], "acac*": [{"step": "acac* → CH3C(CH)O* + CH3CO*", "rev-vdW-DF2": [-0.74, 0.41, 9.0, 9.8, 10.3], "r²SCAN+rVV10": [-0.91, 0.4, 9.1, 9.8, 10.4], "optB88-vdW": [-0.71, 0.41, 9.0, 9.7, 10.3], "RPBE": [-0.7, 0.35, 9.7, 10.3, 10.8], "bonds_at_the_saddle": "C–C 1.95 Å", "log10_prefactor": 13.4}, {"step": "acac* → CH3C(O)CHC(CH2)O* + H*", "rev-vdW-DF2": [-0.56, 0.52, 7.8, 8.6, 9.1], "r²SCAN+rVV10": [-0.78, 0.38, 9.3, 9.8, 10.2], "optB88-vdW": [-0.48, 0.62, 6.8, 7.7, 8.4], "RPBE": [-0.16, 0.88, 4.0, 5.4, 6.4], "bonds_at_the_saddle": "C–H 1.34 Å", "log10_prefactor": 13.1}]}, "the_precursor_alone": {"about": "One dose and purge of the precursor on the clean face at 400 °C, in rev-vdW-DF2's simulation.", "gases_given_off_less_taken_up_per_nm2": {"H2(g)": 8.4, "CO(g)": 1.9, "Ir(C2H4)2(acac)(g)": -1.4, "H2O(g)": 0.4, "C2H4(g)": 0.35, "C2H2(g)": 0.34, "CO2(g)": 0.26}, "left_on_each_nm2": {"C*": 4.3, "CHC*": 1.7, "C2*": 0.75}, "doubt": "For its gases to leave at 400 °C, the model's crowding has to weaken their binding: C2H2's by at least 1.2 eV. On a real face they may stay, or react in another way.", "one_of_its_routes": "Ir(C2H4)2(acac)(g) → Ir(s) + 2 CO(g) + 13/2 H2(g) + 2 CHC* + 3 C*", "steps": [{"step": "Ir(C2H4)2(acac)(g) → Ir(C2H4)2(acac)*", "values": "as above"}, {"step": "Ir(C2H4)2(acac)* → Ir(CH2CH)(C2H4)(acac)* + H*, with no saddle by assumption", "values": "as above"}, {"step": "Ir(CH2CH)(C2H4)(acac)* → Ir(CH2CH)(acac)* + C2H4*", "values": "as above"}, {"step": "Ir(CH2CH)(acac)* → Ir(acac)* + CH2CH*", "values": "as above"}, {"step": "Ir(acac)* → Ir(CH3C(O)CHC(CH2)O)* + H*", "values": "as above"}, {"step": "Ir(CH3C(O)CHC(CH2)O)* → Ir* + CH3C(O)CHC(CH2)O*", "values": "as above"}, {"step": "CH3C(O)CHC(CH2)O* → CH2C(O)CHC(CH2)O* + H*", "values": "as above"}, {"step": "CH2C(O)CHC(CH2)O* → CH2C(O)CHC(CH)O* + H*", "values": "as above"}, {"step": "CH2C(O)CHC(CH)O* → CHC(O)CHC(CH)O* + H*", "values": "as above"}, {"step": "CHC(O)CHC(CH)O* → CHC(O)CC(CH)O* + H*", "values": "as above"}, {"step": "CHC(O)CC(CH)O* → CHC(O)CCO* + CH*", "values": "as above"}, {"step": "CHC(O)CCO* → CHC(C)O* + CO*", "values": "as above"}, {"step": "CHC(C)O* → CCO* + CH*", "values": "as above"}, {"step": "C2H4* → CH2CH* + H*", "values": "as above"}, {"step": "CH2CH* → C2H2* + H*", "times": "2", "values": "as above"}, {"step": "CCO* → CO* + C*", "values": "as above"}, {"step": "C2H2* → CHC* + H*", "times": "2", "values": "as above"}, {"step": "CO* → CO(g)", "times": "2", "values": "as above"}, {"step": "CH* → C* + H*", "times": "2", "values": "as above"}, {"step": "2 H* → H2*, with no saddle by assumption", "times": "13/2", "values": "as above"}, {"step": "H2* → H2(g)", "times": "13/2", "values": "as above"}, {"step": "Ir* → Ir(s)", "values": "as above"}]}, "by_thermodynamics": {"about": "Each reactant's most favourable overall reaction by itself or with the film, whatever its rate, among the calculated solids and this network's gases, by rev-vdW-DF2's free energy at 300 °C.", "Ir(C2H4)2(acac)": {"reaction": "Ir(C2H4)2(acac)(g) → Ir(s) + 17/4 C(s) + CO2(g) + 15/4 CH4(g)", "electronic energy, and free energy at 200, 300 and 400 °C with each gas at 1 bar, in eV": {"rev-vdW-DF2": [-4.35, -6.82, -7.28, -7.73], "r²SCAN+rVV10": [-4.37, -6.84, -7.31, -7.76], "optB88-vdW": [-4.28, -6.75, -7.21, -7.66], "RPBE": [-4.21, -6.68, -7.14, -7.59]}, "agreement": "The functionals agree on the sign at 300 °C, where they differ by up to 0.17 eV, or 2% of its mean size."}, "H2": "none"}, "decomposition_in_the_gas": {"method": "Single points in Gaussian bases in our DFT code, on PBE0-D3(BJ) structures, for the single steps that a search with the learned potential OrbMol-v2 found likeliest. Saddles have transition-state theory's rates, and bonds that break without one a ceiling, from rejoining at every collision. The rates are for 10 Pa of the vapour in 100 Pa of N2, and are forward ones alone, so less is lost where the products rejoin. Surfaces, chains and routes of several steps aren't counted, and can be far faster. Against 5 measured rates of silanes' and aluminium alkyls' eliminations at high pressure, the rates were off by a mean factor of 18.1 in ωB97M-V, 19.8 in PBE0-D3(BJ) and 86.0 in r²SCAN-D4. As free-energy barriers, in ωB97M-V, 8 differences between them of over 0.2 eV (0.68 on average) were 29% off, and 100% had the right sign. So ωB97M-V missed our pass mark (tenfold, with differences under 50% off and 85% right in sign). No transition metal's rate was checked, nor the slowing at low pressure. These rates aren't in the simulation.", "Ir(C2H4)2(acac)": {"no_result": "It isn't given here."}, "H2": {"fastest_at_400_°C": "H2 → 2 H", "log10 of a ceiling on the calculated channels' forward rate per second at 200, 300 and 400 °C": {"ωB97M-V": [-39.8, -31.6, -25.8], "PBE0-D3(BJ)": [-38.0, -30.1, -24.5], "r²SCAN-D4": [-39.4, -31.3, -25.6], "ωB97M(2)": [-39.8, -31.6, -25.8], "CCSD(T)": [-40.2, -31.9, -26.1]}}}}, "simulated_growth": {"about": "Simulated every 25 °C. Growth is the metal's atoms a nm² in the last cycle, and counts from 0.15. It's unlimited, as in chemical vapour deposition, if it's over 30 or if a dose of the precursor by itself still deposits over a quarter as much after 200 to 1,900 s of it, on the shared steps, which lack any traps or routes that this cycle's add. That deposit may then still be changing, by tenfold or more. What one reactant deposits otherwise is named at about that share, and etching is a net loss of the metal. Such rates assume an endless supply of gas. Self-limited growth needn't be saturated, since the cycle may clear the residues that stop a reactant by itself. A window is where growth is self-limited, the metal's share of the deposit is within 9 at.% of the film's, the precursor doesn't go on depositing with its residues, and no foreign solid is named. One is named only if it's favoured at the end of every dose (in unlimited growth, of the precursor's), among the elements and the incomplete set of compounds, nearly all binary, that were calculated. The face also has to hold over one atom a nm² of each of its foreign elements, even if only in whole ligands, so a solid may be favoured within a window too. Of several, the one that gains most for each of its atoms is named, though another may be more stable. All four functionals put every checked deposition from a halide, a carbonyl or RuO4 too far uphill, by about half of its enthalpy's mean size, so a lack of growth, or etching, may be false even where they agree.", "doubt": "Its outcome depends on steps whose tops weren't found. As the precursor lands, a ligand already lets go of much of its hold on the metal, so its binding includes that, and its first barriers aren't those of the whole molecule. Whether a search finds such a form is partly chance, and can make similar precursors' binding differ by over 2 eV. The precursor's carbon has no sink in the model's main runs, so any that stays shuts the face, and limits the growth by assumption. A lack of deposition by the precursor alone, or a window's upper end, is therefore no sign that it's stable. In the other limit, if its carbon can also become graphite with no barrier, which may be too easy, the precursor alone first goes on depositing at 175 °C in rev-vdW-DF2. Only bare C atoms and chains become graphite, so any other fragments can jam the face, and delay that by over 100 K.", "rev-vdW-DF2": {"outcomes": {"50 to 100 °C": "no growth of Ir, with solid C favoured", "125 to 150 °C": "no growth of Ir", "175 to 650 °C": "self-limited growth"}, "°C": [100, 150, 200, 250, 300, 350, 400], "Ir in a cycle": [0.018, 0.12, 0.5, 0.2, 0.36, 0.52, 0.6], "Ir from the precursor alone, with no sink for its carbon": [0, 0, 0, 0, 0, 0, 0], "Ir from the precursor alone, if its residues can form solids, and its carbon graphite, with no barrier": [0, 0.046, 5.9, 26, 160, 2000, 14000], "still_changing_in_the_last_cycle": "150 °C", "earlier_cycles_that_did_grow_where_the_last_doesn't,_if_ten_or_more": {"150 °C": 70}, "C left in broken ligands by its first dose": [13, 13, 12, 10, 10, 10, 9.3], "at_150_°C_where_the_cycles_give_no_growth": {"left_on_each_nm2": {"H*": 2.4, "CHC*": 1.6, "CH2CCH*": 1.4, "C2H2*": 1.4}, "most_limiting_step": "None was confirmed. Making C2H4* → C2H4(g) ten times faster both ways raises the growth a few cycles later from 0.12 to 0.18, the most of 29 tried that pile up no residue, but that gain fades. Over the last 20 of 200 more cycles the mean growth is 0.042 with that haste, and 0.045 without. No other step was followed so long."}}, "r²SCAN+rVV10": {"outcomes": {"50 to 125 °C": "no growth of Ir, with solid C favoured", "150 to 175 °C": "no growth of Ir", "200 to 650 °C": "self-limited growth"}, "°C": [100, 150, 200, 250, 300, 350, 400], "Ir in a cycle": [0.016, 0.043, 0.2, 0.75, 0.75, 0.77, 0.8], "Ir from the precursor alone, with no sink for its carbon": [0, 0, 0, 0, 0, 0, 0], "Ir from the precursor alone, if its residues can form solids, and its carbon graphite, with no barrier": [0, 0.044, 0.81, 10, 25, 170, 2200], "still_changing_in_the_last_cycle": "175 °C", "earlier_cycles_that_did_grow_where_the_last_doesn't,_if_ten_or_more": {"175 °C": 24}, "C left in broken ligands by its first dose": [14, 14, 14, 12, 10, 10, 10], "at_175_°C_where_the_cycles_give_no_growth": {"left_on_each_nm2": {"H*": 13, "CHC*": 2.5, "CO*": 1.9, "C2H2*": 1.2}}}, "optB88-vdW": {"outcomes": {"50 to 150 °C": "no growth of Ir, with solid C favoured", "175 °C": "no growth of Ir", "200 to 475 °C": "self-limited growth", "500 to 650 °C": "self-limited growth, with solid C favoured"}, "°C": [100, 150, 200, 250, 300, 350, 400], "Ir in a cycle": [0.021, 0.036, 0.32, 0.43, 0.78, 0.92, 0.94], "Ir from the precursor alone, with no sink for its carbon": [0, 0, 0, 0, 0, 0, 0], "Ir from the precursor alone, if its residues can form solids, and its carbon graphite, with no barrier": [0, 0.019, 5.1, 14, 26, 250, 2800], "still_changing_in_the_last_cycle": "125 to 175 °C", "earlier_cycles_that_did_grow_where_the_last_doesn't,_if_ten_or_more": {"150 °C": 31, "175 °C": 55}, "C left in broken ligands by its first dose": [12, 12, 11, 11, 11, 11, 9.0], "at_175_°C_where_the_cycles_give_no_growth": {"left_on_each_nm2": {"CH2CCH*": 2.0, "CHCCH*": 1.5, "CHC*": 0.96, "C*": 0.6}, "most_limiting_step": "None was confirmed. Making CH3* + H* → CH4* ten times faster both ways raises the growth a few cycles later from 0.082 to 0.3, the most of 33 tried that pile up no residue, but that gain fades. Over the last 20 of 200 more cycles the mean growth is 0.14 with that haste, and 0.11 without. No other step was followed so long."}}, "RPBE": {"outcomes": {"50 to 650 °C": "no growth of Ir"}, "°C": [100, 150, 200, 250, 300, 350, 400], "Ir in a cycle": [0, 0.017, 0.03, 0.042, 0.042, 0.038, 0.034], "Ir from the precursor alone, with no sink for its carbon": [0, 0, 0, 0, 0, 0, 0], "Ir from the precursor alone, if its residues can form solids, and its carbon graphite, with no barrier": [0, 0.02, 0.11, 0.076, 0.051, 0.039, 0.033], "C left in broken ligands by its first dose": [8.3, 7.5, 7.1, 6.2, 5.0, 3.8, 3.6], "at_400_°C_where_the_cycles_give_no_growth": {"left_on_each_nm2": {"C*": 4.3}, "most_limiting_step": "CH3* + H* → CH4*, in the dose and purge of H2. Its barrier on the bare face is 0.63 eV. Made ten times faster both ways, it raises the growth a few cycles later from 0.034 to 0.058, the most of 40 tried that pile up no residue. Over the last 20 of 200 more cycles the mean growth is 0.058 with that haste, and 0.034 without."}}, "rev-vdW-DF2, if every adsorbate crowds every other": {"50 to 150 °C": "no growth of Ir, with solid C favoured", "175 to 300 °C": "self-limited growth, with solid C favoured", "325 to 600 °C": "self-limited growth", "625 to 650 °C": "no growth of Ir"}}, "one_simulated_cycle": {"about": "Cycle 5 of rev-vdW-DF2's simulation at 300 °C, on each nm². Only the largest amounts are given.", "doses": [{"dose": "Ir(C2H4)2(acac)", "gases_given_off_less_taken_up": {"H2(g)": 2.1, "CO(g)": 0.53, "Ir(C2H4)2(acac)(g)": -0.36, "C2H4(g)": 0.1, "CO2(g)": 0.094, "H2O(g)": 0.008}, "left_after_its_purge": {"C*": 6.0, "CHC*": 0.7, "CHCCH*": 0.063}}, {"dose": "H2", "gases_given_off_less_taken_up": {"H2(g)": -4.5, "CH4(g)": 2.4, "C2H4(g)": 0.01}, "left_after_its_purge": {"C*": 5.2}}]}, "simulated_window_up_to_400_°C": {"rev-vdW-DF2": "175 to 400 °C", "r²SCAN+rVV10": "200 to 400 °C", "optB88-vdW": "200 to 400 °C", "RPBE": "none", "agreement": "The functionals disagree on whether there is one.", "rev-vdW-DF2, if every adsorbate crowds every other": "325 to 400 °C", "rev-vdW-DF2, if the steps whose tops weren't found have no barrier": "200 to 400 °C", "what the precursor's own deposition leaves of each window if its carbon can also become graphite with no barrier": {"rev-vdW-DF2": "none", "r²SCAN+rVV10": "none", "optB88-vdW": "none"}, "caveat": "Within rev-vdW-DF2's window, a long dose of the precursor by itself favours solid C. It might go on decomposing on that solid, which the model can't show, so a real window may end far lower.", "solids_within_a_cycle": "At 300 °C rev-vdW-DF2 favours solid C after Ir(C2H4)2(acac), by 1.10 eV an atom. The model keeps such atoms on top, for another dose to remove, so a real film may be less pure, or that solid."}}